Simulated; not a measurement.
{"film": "amorphous In–Ga–Zn oxide (In:Ga:Zn = 5:1:6)", "defect": "none", "method": "Plane-wave PAW DFT in VASP 6.6.1, with the potentials In_d, Ga_d_GW, Zn, O and H, at 450 eV, in a periodic amorphous cell of about 72 metal atoms, made self-consistent at the one k-point (¼, ¼, ¼). Each run begins with a rough one in PBEsol, which in a charged cell gives a BRMIX warning, as it starts from neutral atoms. Every run is a single point at a structure that r²SCAN relaxed in our DFT code, in a cell that a learned potential had quenched. r²SCAN and LAK are meta-GGAs, and HSE06 is a screened hybrid. A shift is a core electron's binding energy, as XPS sees it, less its element's mean in the perfect cell. An initial-state shift has no hole, and is that of the depth of r²SCAN's 1s level, for the metals too. A shift with the hole comes from the cost in total energy of taking an electron from one atom's O 1s, In 3d, Ga 2p or Zn 2p shell and out of the cell, while the valence electrons relax, without spin, and the atoms and the other core electrons are held. That cost less the 1s level's depth is set against its mean over eight O, or two atoms of that metal, drawn at random from the perfect cell, and the difference is added to the initial-state shift. So a cell's drawn atoms of one element have the same mean shift in every method, and the methods' agreement on the metals is partly by construction. The crystals were relaxed in r²SCAN in VASP, and then run likewise. In, Ga and Zn count as bonded to O within 2.65, 2.35 and 2.5 Å, and to H within 2.45, 2.2 and 2.25, and H to O within 1.3.", "film's_making": "The film is modelled by 7 cubic, periodic and stoichiometric cells of 162 atoms, with no surface and no hydrogen of their own. A learned potential cooled each from a melt, at 10 K/ps from 1,900 to 700 K, at no pressure. 1 more of this film's cells was dropped for beginning to crystallise. r²SCAN relaxed the cells to zero pressure, though a cube keeps a shear stress of about 1 GPa, and aged them: it put a vacancy (neutral, and +2) or a proton at each O, or a hydride beside each metal atom, relaxed, undid that and relaxed again, and kept any form that was over 0.04 eV lower with no O–O or metal–metal bond. A wider search can still find lower ones. A sputtered or ALD film isn't made so, and its structure may differ.", "known_errors": "An initial-state shift can have the wrong sign beside a defect: in our first 450 or so defects, r²SCAN's hole added 0.4 to 1.0 eV at a hydroxyl, and took 0.3 to 1.0 eV from a metal with trapped electrons, 0.2 ± 0.1 from a hydride's metal and 0.1 ± 0.2 from an O beside a vacancy. Beside a charged defect that was alone, with no free carriers, the shifts would be roughly 0.2 eV higher for each positive charge and lower for each negative one, which can be 100% of them, and that isn't added. The few drawn atoms leave the zero of the shifts with a hole unsure by about 0.04 eV, or 8% of a shift of 0.5 eV. In five defects' cells, a cutoff of 600 eV or four k-points moved r²SCAN's shifts by at most 0.01 eV, or 2% of their mean size. Between gases, such shifts were within about 5% of those of PySCF with all electrons, though each metal had only two or three gases. No larger cell was tried, and no second code has repeated a film.", "lab_check": "Against hydroxyls' measured O 1s shifts in eight crystalline hydroxides and oxyhydroxides, r²SCAN's were 14% (0.16 eV) off on average, mostly too small, which passes our bar of 25%. LAK's and HSE06's were 12% off. In amorphous InGaZnO₄, ZnGa₂O₄ and ZnAl₂O₄, seven separations of O 1s from a metal's line, less the same in that metal's own oxide, were 92% (0.23 eV) off in r²SCAN, which misses that bar, though the sources themselves scatter by 0.1 to 0.3 eV. The shifts of metal–metal bonds in GaSe and InSe had the right sign and were 33% too small, but are too few for a test. No shift at a vacancy or a hydride was checked.", "summary_of": "XPS shifts", "density_g/cm³": 6.14, "cells": 7, "the Ga 2p shift of an atom drawn at random, with the hole, in eV": {"values": 14, "mean": {"r²SCAN": -0.02, "LAK": -0.02, "HSE06": -0.02}, "standard_deviation": {"r²SCAN": 0.2, "LAK": 0.2, "HSE06": 0.21}, "least": {"r²SCAN": -0.35, "LAK": -0.35, "HSE06": -0.39}, "most": {"r²SCAN": 0.41, "LAK": 0.4, "HSE06": 0.44}, "mean_by_the_atom's_neighbours,_or_for_a_hydroxyl's_H_by_its_O's": {"4 O (9 values)": {"r²SCAN": 0.01, "LAK": 0.0, "HSE06": 0.02}, "5 O (5 values)": {"r²SCAN": -0.09, "LAK": -0.07, "HSE06": -0.09}}}, "the In 3d shift of an atom drawn at random, with the hole, in eV": {"values": 14, "mean": {"r²SCAN": -0.06, "LAK": -0.06, "HSE06": -0.06}, "standard_deviation": {"r²SCAN": 0.17, "LAK": 0.18, "HSE06": 0.17}, "least": {"r²SCAN": -0.38, "LAK": -0.42, "HSE06": -0.38}, "most": {"r²SCAN": 0.16, "LAK": 0.16, "HSE06": 0.18}, "mean_by_the_atom's_neighbours,_or_for_a_hydroxyl's_H_by_its_O's": {"5 O (6 values)": {"r²SCAN": -0.05, "LAK": -0.05, "HSE06": -0.04}, "6 O (8 values)": {"r²SCAN": -0.08, "LAK": -0.07, "HSE06": -0.08}}}, "the O 1s shift of an atom drawn at random, with the hole, in eV": {"values": 56, "mean": {"r²SCAN": -0.03, "LAK": -0.03, "HSE06": -0.03}, "standard_deviation": {"r²SCAN": 0.3, "LAK": 0.31, "HSE06": 0.31}, "least": {"r²SCAN": -0.73, "LAK": -0.74, "HSE06": -0.76}, "most": {"r²SCAN": 0.93, "LAK": 0.94, "HSE06": 0.97}, "mean_by_the_atom's_neighbours,_or_for_a_hydroxyl's_H_by_its_O's": {"In2Zn (3 values)": {"r²SCAN": -0.39, "LAK": -0.38, "HSE06": -0.4}, "In2Zn2 (11 values)": {"r²SCAN": -0.03, "LAK": -0.04, "HSE06": -0.03}, "In3Zn (10 values)": {"r²SCAN": -0.14, "LAK": -0.13, "HSE06": -0.13}, "In4 (3 values)": {"r²SCAN": 0.05, "LAK": 0.07, "HSE06": 0.1}, "InGaZn2 (5 values)": {"r²SCAN": 0.27, "LAK": 0.26, "HSE06": 0.27}, "InZn2 (3 values)": {"r²SCAN": -0.43, "LAK": -0.43, "HSE06": -0.45}, "InZn3 (7 values)": {"r²SCAN": 0.11, "LAK": 0.09, "HSE06": 0.1}, "Zn4 (3 values)": {"r²SCAN": -0.13, "LAK": -0.17, "HSE06": -0.19}}}, "the Zn 2p shift of an atom drawn at random, with the hole, in eV": {"values": 14, "mean": {"r²SCAN": -0.03, "LAK": -0.03, "HSE06": -0.03}, "standard_deviation": {"r²SCAN": 0.26, "LAK": 0.27, "HSE06": 0.27}, "least": {"r²SCAN": -0.39, "LAK": -0.43, "HSE06": -0.37}, "most": {"r²SCAN": 0.57, "LAK": 0.59, "HSE06": 0.58}, "mean_by_the_atom's_neighbours,_or_for_a_hydroxyl's_H_by_its_O's": {"4 O (10 values)": {"r²SCAN": 0.01, "LAK": 0.0, "HSE06": 0.02}, "5 O (4 values)": {"r²SCAN": -0.13, "LAK": -0.11, "HSE06": -0.14}}}, "the binding energy of O 1s less Ga 2p's, less the same in crystalline β-Ga₂O₃, in eV": {"values": 7, "mean": {"r²SCAN": -0.44, "LAK": -0.44, "HSE06": -0.45}, "standard_deviation": {"r²SCAN": 0.09, "LAK": 0.1, "HSE06": 0.1}, "least": {"r²SCAN": -0.54, "LAK": -0.55, "HSE06": -0.55}, "most": {"r²SCAN": -0.27, "LAK": -0.24, "HSE06": -0.26}}, "the binding energy of O 1s less In 3d's, less the same in crystalline In₂O₃, in eV": {"values": 7, "mean": {"r²SCAN": -0.03, "LAK": -0.04, "HSE06": -0.06}, "standard_deviation": {"r²SCAN": 0.03, "LAK": 0.03, "HSE06": 0.04}, "least": {"r²SCAN": -0.08, "LAK": -0.1, "HSE06": -0.11}, "most": {"r²SCAN": 0.01, "LAK": -0.01, "HSE06": 0.0}}, "the binding energy of O 1s less Zn 2p's, less the same in crystalline ZnO, in eV": {"values": 7, "mean": {"r²SCAN": -0.47, "LAK": -0.46, "HSE06": -0.43}, "standard_deviation": {"r²SCAN": 0.08, "LAK": 0.08, "HSE06": 0.08}, "least": {"r²SCAN": -0.6, "LAK": -0.58, "HSE06": -0.55}, "most": {"r²SCAN": -0.36, "LAK": -0.36, "HSE06": -0.31}}}